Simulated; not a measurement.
{"formula": "MgNiRuP2", "space_group": "I-4m2", "property": "Mössbauer parameters", "of": {"nucleus": "99Ru"}, "method": {"name": "r²SCAN", "program": "dft", "known_error": "In our tests its isomer shifts missed 11 measured ones by 0.06 mm/s on average, of a range of 1.9."}, "notes": ["The parameters are for atoms at rest. Velocities are for the γ ray of 89.4 keV. The coupling is eQVzz, for the excited level's tabulated quadrupole moment Q of +231 mb (Stone, IAEA, INDC(NDS)-0833, 2021).", "The hyperfine field rests on the calculated magnetic order, leaves out its orbital and dipolar parts, which can be as large, and isn't given as a value. In our tests on two oxides, with parallel spins, it was 0.9 and 2.9 times the measured one.", "The isomer shift is against Ru metal, from the density at the nucleus by a straight line that is fitted to the measured shifts of 11 sites. Four of those are complex ions, which we calculated in salts of our own choice. We haven't compared this nucleus's calculated couplings with measured ones.", "The gradients are those of the magnetic state, whose order, uneven filling of the orbitals or slight distortion can give a site a gradient or an asymmetry that the structure's symmetry forbids."], "caution": "Some of these results are doubtful; see the notes after them.", "values": {"sites": {"Ru": {"isomer_shift_mm_per_s": -0.39, "quadrupole_coupling_mm_per_s": -0.18, "Vzz_1e21_V_per_m2": -2.27, "asymmetry": 0, "Vzz_axis": "along c", "contact_hyperfine_field_T": null}}}, "structure": {"cell": {"a": 3.887, "c": 9.207}, "sites": [["Mg", "2a", 0, 0, 0], ["Ni", "2c", 0, 0.5, 0.25], ["Ru", "2d", 0, 0.5, 0.75], ["P", "4e", 0, 0, 0.3818]], "relaxed_in": "r²SCAN", "starting_structure": "a calculated one from the Open Quantum Materials Database"}, "ground_state": {"method": "r²SCAN", "program": "dft", "energy_above_hull_meV_per_atom": 77, "magnetic_order": "antiferromagnetic", "kind_of_order_is_decided_in_this_method": false}, "notes_on_the_results": {"notes": ["At Ru, a coarser mesh of k-points changes the quadrupole coupling by 0.01 mm/s.", "At Ru the calculation gives a contact hyperfine field of size 1.9 T.", "By Löwdin's projections, Ru's d orbitals hold 7.73 electrons, and dxy + dx²−y² − (dxz + dyz)/2 − dz² is −0.09, with z along the axis of Vzz. These counts move charge from anions to cations, so they compare only between sites with like neighbours, and to about 0.03 electron. A positive imbalance makes Vzz more positive, but uneven p orbitals, which aren't counted, often outweigh it.", "The remaining notes are on the crystal's structure and ground state.", "The magnetic order is undecided, since the lowest states are too close to rank with confidence. Only some starts reach its moments, and DFT often gives such a metal moments that the real one lacks, so this one's may not be real."]}, "run_times": {"this_property": ["r²SCAN single point with electric field gradients, 2 runs (10 atoms, spin-polarised): 32 s (1,280 k-points) and 47 s (2,700 k-points) on 16 vCPUs (AMD EPYC).", "r²SCAN single point (10 atoms, 784 k-points, spin-polarised): 28 s on 16 vCPUs (AMD EPYC).", "Together these used 29 vCPU-minutes."]}}